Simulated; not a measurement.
{"formula": "KNaAl2Br8", "space_group": "R-3", "property": "effective masses", "method": {"name": "r²SCAN+rVV10 without spin–orbit coupling or phonons, as the bare bands' conductivity masses, averaged over each edge's carriers at 300 K", "program": "The DFT code and BoltzTraP2 26.3.1", "known_error": "We have no test on bands as narrow as its holes', whose masses depend strongly on the functional, and whose real carriers often hop as small polarons, while in our tests the electrons' masses of 12 semiconductors were 8% off HSE06's."}, "notes": ["A carrier's mass is the harmonic mean over directions.", "The distance to the next band is the least at one k-point, among the states within 0.1 eV of the edge.", "Coordinates of k are in the reciprocal axes of the conventional cell.", "The remaining notes are on the crystal's structure and ground state.", "The gap of a halide in r²SCAN+rVV10 is typically 25 to 35% too narrow, by our tests."], "structure": {"cell": {"a": 6.728, "c": 28.563}, "sites": [["K", "3a", 0, 0, 0], ["Na", "3b", 0, 0, 0.5], ["Al", "6c", 0, 0, 0.2527], ["Br", "6c", 0, 0, 0.3332], ["Br", "18f", -0.0051, 0.3538, 0.4393]], "relaxed_in": "r²SCAN+rVV10", "starting_structure": "a calculated one from the Alexandria database"}, "values": {"electron_mass_mₑ": 0.36, "electron_masses_by_direction_mₑ": {"in the ab plane": 0.35, "along c": 0.4}, "electron_density_of_states_mass_mₑ": 0.36, "effective_density_of_conduction_states_at_300_K_per_cm3": 5.3e+18, "conduction_bottom_at": "Γ", "distance_to_the_next_conduction_band_eV": 1.13, "hole_mass_mₑ": 9.0, "hole_masses_by_direction_mₑ": {"in the ab plane": 11, "along c": 6.3}, "hole_density_of_states_mass_mₑ": 17, "effective_density_of_valence_states_at_300_K_per_cm3": 1.8e+21, "valence_top_at": "near k = (0.19, 0.38, 1.17)", "distance_to_the_next_valence_band_eV": 0.0}, "ground_state": {"method": "r²SCAN+rVV10", "program": "dft", "energy_above_hull_meV_per_atom": 8, "magnetic_order": "none"}, "run_times": {"this_property": ["r²SCAN+rVV10 single point with band energies, 6 runs (12 atoms, 32 k-points): from 9 s (bands at 35 k-points) to 27 s (bands at 320 k-points) on 16 vCPUs (Intel Xeon), summing to 91 s.", "r²SCAN+rVV10 single point with band energies (12 atoms, 32 k-points, bands at 1 k-point): 10 s on 4 vCPUs (Intel Xeon).", "BoltzTraP2, band interpolation and Boltzmann transport (12 atoms, 8 bands, 567 irreducible k-points): 12 s on 4 vCPUs (AMD EPYC).", "Together these used 26 vCPU-minutes."]}}